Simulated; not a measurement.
{"fragment": "TaCl5", "formula": "TaCl5", "covered_by": "I*, 6 in the cell, or 4.3 a nm²", "face": "Al₃Ta(110)", "about": "Part of a network of reactions for the thermal atomic layer deposition of Al3Ta on itself. The slab was cut from the crystal at rev-vdW-DF2's lattice (a = 3.846, c = 8.550 Å), and is 8.1 Å thick, with its lowest 57% of atoms held and Al outermost. In rev-vdW-DF2 it had the lowest surface energy of 23 endings of 9 low-index faces that aren't polar, each in its smallest cell, at chemical potentials midway between those of the film's equilibria with its two neighbouring solids. In rev-vdW-DF2's tests of this slab with Cl, CO and an adatom, a finer k-mesh than the energies' moved an energy of adsorption by up to 0.01 eV (0.7%), a wider cell (where the site was the same) by 0.01 eV (0.6%), and more held layers by 0.04 eV (2.3%), where the percentages are of those energies' mean size.", "method": "Plane-wave PAW DFT in our DFT code. rev-vdW-DF2 made the structures and vibrations, from starts that learned potentials proposed, and r²SCAN+rVV10, optB88-vdW and RPBE are single points on those structures. optB88-vdW is close kin to rev-vdW-DF2, so their agreement shows little. RPBE has no dispersion, so it binds large fragments too weakly, to the slab and to each other. A star marks what is adsorbed. Energies are electronic, with no zero-point energy unless they say so. PET-MAD ran with D3 dispersion. The slab is Al66Ta18, with its lowest 48 atoms held, in a cell of 1.40 nm² by 30 Å, with a dipole correction. Its k-mesh is 2×2 shifted for structures and 3×3 for energies, which are extrapolated from a Gaussian smearing of 0.2 eV. Each energy had a search for lower electronic states. rev-vdW-DF2's also tested for a magnet, and the other methods have spin only where it found one. In a bond or a structure the slab's atoms are marked (s) and the layer's (l), and z is from the slab's highest atom under the layer alone. Atoms count as bonded within 1.22 times the sum of their covalent radii plus 0.1 Å, and hollows of different stacking aren't told apart. Wavenumbers are with the slab held still, so by the reduced mass the stretch of a bond to one of its atoms is too low, by up to about half where that atom is much the lighter. The layer is held still too, so the stretch of a heavy atom's bond to one of its light atoms can be several times too low. The layer's copies are spectators, and whatever the equation names is added to them. Every structure has that same count, which stay whole on the slab but are arranged anew, and its energy is taken against the layer alone, as its own search arranged it, which needn't be the lowest way. What is added can squeeze the spectators into the rest of a small cell, which can cost more than on a wide face at this coverage. Only a metal atom that is added, bare or in a complex, may bond to spectators, and not if one of its ligands is their like. Any other bond to one counts as another species, and so as another step. Whether such a layer would form, or last at a process's temperature, isn't tested here.", "the_layer_alone_in_rev-vdW-DF2": {"copies_by_their_bonds": {"I to 2 Al": 6}}, "known_errors": ["Against 9 binding energies of H, O and small molecules on Ru, Rh and Ir, derived from measurements, the mean absolute error was 0.33 eV (29% of the mean size) in rev-vdW-DF2, 0.49 (43%) in r²SCAN+rVV10, 0.33 (29%) in optB88-vdW and 0.29 (25%) in RPBE. In rev-vdW-DF2, all of them were too strong. RPBE's error is mostly that of NH₃ and two alkanes, which it binds too weakly or not at all. In rev-vdW-DF2, 7 differences between them of over 0.2 eV (0.61 on average) were 25% off, and 100% had the right sign. So rev-vdW-DF2 missed our pass mark (0.2 eV and 25%, with differences under 50% off and 85% right in sign). Trends between faces are barely tested. No measured case had a halogen, a precursor or a large ligand, or was on Mo or a compound.", "In all 26 whole reactions that were checked against tabulated enthalpies (of metal halides, carbonyls and RuO₄), all four methods put the way from the gaseous precursor to the film too far uphill, by a mean 1.6 to 1.9 eV a molecule (47% to 57% of the mean size). Their spread doesn't show this error, and how it's shared among the steps is unknown.", "That check is of clean faces. Among spectators only two values were checked, water's binding among O on Ru and CO's barrier to burning among O on Rh (with 0.44 of a layer, against the measured 0.5), and the mean absolute error was 0.18 eV (20% of the mean size) in rev-vdW-DF2, 0.33 (37%) in r²SCAN+rVV10, 0.18 (21%) in optB88-vdW and 0.27 (30%) in RPBE. These are too few for a pass.", "A lower arrangement may exist. A fragment that is no step's reactant has seldom had such a start.", "Of 161 random states and tops on covered faces, a search twice as long from another seed found one lower by over 0.1 eV for 29 (18%), by 1.12 eV at most, and only a higher one for 25. It found one for 1 of the 2 that had none.", "In 14 random cases with no spin in the narrower cells, VASP's r²SCAN+rVV10 gave the saddles' heights over their two ends within 0.008 eV of this program's on average (1.0% of their mean size), and 0.04 eV at worst."], "search": "The learned potential PET-MAD relaxed 56 starts, and then 48 changes to the lowest. The starts brought the free molecule down onto the layer or into a hole in it, or took its poses from the clean face, so a lower form may lie behind a barrier. Some were set aside, as a spectator rose out of contact with the slab (2 starts); one of the slab's atoms left its site (2 starts); it broke up (1 start). Another learned potential relaxed the lowest again. DFT relaxed 6 of the proposed structures.", "reaction": "TaCl5(g) → TaCl5*", "its_energy_eV": {"covered": {"rev-vdW-DF2": -0.75, "r²SCAN+rVV10": -0.78, "optB88-vdW": -0.91, "RPBE": 0.78, "range": "1.69 eV, 210% of their mean size (0.16 eV without RPBE)", "signs": "differ, but only by RPBE's"}, "clean": {"rev-vdW-DF2": -2.3, "r²SCAN+rVV10": -2.57, "optB88-vdW": -2.33, "RPBE": -0.93}}, "rise_from_the_clean_face_eV": {"rev-vdW-DF2": 1.55, "r²SCAN+rVV10": 1.78, "optB88-vdW": 1.42, "RPBE": 1.71, "range": "0.36 eV, 22% of their mean size (0.36 eV without RPBE)", "signs": "agree"}, "entrance": {"about": "A rough estimate of what it costs to get through the layer. PET-MAD pressed the molecule through the layer onto the slab and lifted it off in several ways, and DFT relaxed only the highest point of the lowest one or two, with the height of its centre held and springs that keep its bonds from stretching far, which can raise it. A point whose layer then moved by over 0.8 Å is passed over, so the easiest way in may be lower. It lay 2.3 Å from the slab. That is no saddle, it includes any rearranging of the layer, and the factor has no entropy. In rev-vdW-DF2 it takes 1.1 eV/Å to hold it there, so it's on a steep slope, and the top lies elsewhere. The layer moved by up to 0.3 Å in that relaxation, so a point further in may lie higher.", "above_the_free_molecule_eV": {"rev-vdW-DF2": 0.21, "r²SCAN+rVV10": 0.18, "optB88-vdW": 0.12, "RPBE": 2.45, "range": "2.33 eV, 315% of their mean size (0.09 eV without RPBE)", "signs": "agree"}, "°C": [200, 300, 400], "log10_Boltzmann_factor": {"rev-vdW-DF2": [-2.2, -1.8, -1.6], "r²SCAN+rVV10": [-1.9, -1.6, -1.4], "optB88-vdW": [-1.3, -1.1, -0.9], "RPBE": [-26.0, -21.5, -18.3], "range": [24.7, 20.4, 17.4], "range_without_RPBE": [0.9, 0.7, 0.7]}}, "in_rev-vdW-DF2": {"bonded": "Cl to 1 Al; Ta to a spectator's I", "bonded_on_the_clean_face": "Ta to 4 Al and 1 Ta; Cl to 1 Al (×4)", "bonds_to_the_slab_Å": {"Cl2–Al(s)": [2.39]}, "own_bonds_Å": {"Ta1–Cl2": 2.52, "Ta1–Cl3": 2.34, "Ta1–Cl4": 2.29, "Ta1–Cl5": 2.32, "Ta1–Cl6": 2.29}, "bader_charge_e": -0.45, "bader_charges_e": {"Ta1": 2.33, "Cl2": -0.74, "Cl3": -0.59, "Cl4": -0.47, "Cl5": -0.5, "Cl6": -0.48}, "work_function_eV": {"the_layer_alone": 5.0, "with_it": 5.15}, "to_the_nearest_spectators_Å": ["Ta1–I(l) 2.91", "Cl3–I(l) 3.65", "Cl2–I(l) 3.74"], "structure_Å": "Ta1 0.00 0.00 4.14; Cl2 1.29 1.20 2.32; Cl3 -0.32 -1.67 2.53; Cl4 1.96 -0.90 4.90; Cl5 0.18 2.00 5.29; Cl6 -1.41 -0.98 5.64; Al(s) 0.85 0.69 0.03; I(l) -2.23 1.27 2.78; I(l) 2.37 -4.13 2.38; I(l) 4.90 0.22 2.34"}, "notes": ["TaCl5* is bound differently on the clean face (Ta to 4 Al and 1 Ta; Cl to 1 Al (×4)), so the two faces' values are of unlike states."], "run_times": ["a search for a fragment's layers with the learned potential PET-MAD (102 atoms): 1,970 s on 16 vCPUs (AMD EPYC).", "anneals by molecular dynamics, and relaxations with a learned potential, and not DFT (90 atoms): 103 s on one shared H100.", "relaxations with a learned potential, and not DFT, 2 runs (90 to 96 atoms): 1 s each on one shared H100.", "rev-vdW-DF2 relaxation of a slab in our DFT code, 9 runs (90 to 96 atoms): 59 to 634 s each on 16 vCPUs (AMD EPYC, Intel Xeon).", "rev-vdW-DF2 single point on a slab in our DFT code, with a search for lower electronic states, 7 runs (90 to 96 atoms): 34 to 618 s each on 16 vCPUs (AMD EPYC, Intel Xeon).", "a search for a fragment's poses with the learned potential PET-MAD (90 atoms): 1,023 s on 16 vCPUs (Intel Xeon).", "a search for a fragment's poses among spectators with the learned potential PET-MAD (96 atoms): 1,335 s on 16 vCPUs (Intel Xeon).", "r²SCAN+rVV10 single point on a slab in our DFT code, with a search for lower electronic states, 4 runs (90 to 96 atoms): 183 to 743 s each on 16 vCPUs (AMD EPYC, Intel Xeon).", "optB88-vdW single point on a slab in our DFT code, with a search for lower electronic states, 4 runs (90 to 96 atoms): 40 to 352 s each on 16 vCPUs (AMD EPYC, Intel Xeon).", "RPBE single point on a slab in our DFT code, with a search for lower electronic states, 4 runs (90 to 96 atoms): 44 to 544 s each on 16 vCPUs (AMD EPYC, Intel Xeon).", "rev-vdW-DF2 force constants of an adsorbate by finite differences in our DFT code (96 atoms): 646 s on 16 vCPUs (AMD EPYC).", "rev-vdW-DF2 relaxation with a molecule's height held in our DFT code, with the learned potential PET-MAD choosing the steps, 2 runs (96 atoms): 178 to 296 s each on 16 vCPUs (AMD EPYC)."]}